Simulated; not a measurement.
{"film": "amorphous In–Ga oxide (In:Ga = 1:2)", "defect": "an oxygen vacancy", "method": "Plane-wave PAW DFT in VASP 6.6.1, with the potentials In_d, Ga_d_GW, Zn, O and H, at 450 eV, in a periodic amorphous cell of about 72 metal atoms, made self-consistent at the one k-point (¼, ¼, ¼). Each run begins with a rough one in PBEsol, which in a charged cell gives a BRMIX warning, as it starts from neutral atoms. Every run is a single point at a structure that r²SCAN relaxed in our DFT code, in a cell that a learned potential had quenched. A defect's structure is a minimum from a search about one site. It needn't be the lowest there, nor its charge the stable one. The cell has one defect for about 100 O, and a uniform background cancels any charge. Its O are matched to the perfect film's by the least movement, which also names any vacant site, and a distance from the defect is from the nearest of that site and its H. The O K edge is the absorption of X-rays by one O's 1s electron, in the dipole approximation, as the mean of three polarisations. The cell is made self-consistent, without spin, with a whole 1s electron or half of one taken from that O and from the cell, in the meta-GGA r²SCAN or LAK. With that density held, the empty levels are found at four special k-points. A line's energy is its level, plus the cost in total energy of the whole hole in the same functional, plus one constant for each method, which puts crystalline ZnO's highest peak at 537.6 eV, the median of seven published spectra, which span 1.1 eV. Lines are Gaussians, 1 eV wide at half height, and there are no vibrations or excitations of a second electron. Everything is for 528 to 548 eV. The edge is where the cross-section first reaches 0.25 Mb, the mean energy is weighted by it, and a peak is a maximum that stands out by 3% of the highest. An initial-state shift is the depth of r²SCAN's 1s level with no hole, less the mean in the perfect cell. For that, the levels of the half of the atoms that lie furthest from the defect are aligned with the perfect cell's. The O is the hydroxyl's, or at a vacancy the one within 4 Å whose level the vacancy changes most, up or down. It's compared with the O at the same site of the perfect film. A film's spectrum would be the mean over all its O. In, Ga and Zn count as bonded to O within 2.65, 2.35 and 2.5 Å, and to H within 2.45, 2.2 and 2.25, and H to O within 1.3.", "film's_making": "The film is modelled by 8 cubic, periodic and stoichiometric cells of 180 atoms, with no surface and no hydrogen of their own. A learned potential cooled each from a melt, at 10 K/ps from 1,900 to 700 K, at no pressure. r²SCAN relaxed the cells to zero pressure, though a cube keeps a shear stress of about 1 GPa, and aged them: it put a vacancy (neutral, and +2) or a proton at each O, or a hydride beside each metal atom, relaxed, undid that and relaxed again, and kept any form that was over 0.04 eV lower with no O–O or metal–metal bond. A wider search can still find lower ones. A sputtered or ALD film isn't made so, and its structure may differ.", "known_errors": "At three sites in r²SCAN with a whole hole, a 3×3×3 mesh in place of the four k-points changed the cross-section by 1% on average, and moved the edge and peaks by at most 0.1 eV, though a faint peak can come or go. No larger cell was tried, and no second code has repeated a spectrum.", "lab_check": "Six measured peaks of crystalline β-Ga₂O₃, In₂O₃ and Mg(OH)₂ were compared with our nearest ones. On the scale that we had fixed beforehand, from the highest peaks of ZnO and MgO, r²SCAN's with a whole hole were 1.0 eV off on average, or 30% of the peaks' spacing, which misses our bar of 15%. That matched different peaks of MgO, so after seeing the spectra we set the scale here on ZnO alone. On it the miss is 0.5 eV (15%) with a whole hole in either functional, which is no fresh test. Half a hole does as well on the oxides, but gives no separate first peak in the hydroxide. The heights weren't checked, and we found no measured spectrum of a film like these or of a defect.", "series": "O K edges: oxygen vacancies in amorphous In–Ga oxide (In:Ga = 1:2)", "cell": {"name": "cell 6, site 169", "atoms_with_no_defect": "In24 Ga48 O108", "side_Å": 13.07, "film's_density_g/cm³": 5.82}, "charge": "0", "metals_about_the_vacant_site_in_the_perfect_film": "Ga3", "atoms_within_4_Å_of_the_defect_or_described_below,_by_their_numbers_in_this_cell,_xyz_in_Å": "the vacant site: 0.00 0.00 0.00; Ga 70: 1.47 -0.46 -0.42; Ga 53: 0.13 1.12 -1.66; O 131: 1.14 -1.18 1.33; Ga 37: -0.15 -0.13 2.11; O 83: -1.82 0.47 1.79; O 115: -0.42 2.54 -0.51; O 145: 0.97 -2.23 -1.31; O 152: 2.16 1.71 0.43; O 159: -1.44 -2.33 0.54; O 101: -1.38 -1.36 -2.35; In 0: 0.50 -3.21 0.62; O 112: 0.95 1.12 2.99; Ga 67: -2.27 -2.31 -1.11; O 142: 3.31 -0.77 -0.74; O 128: -1.11 1.44 -2.96; O 157: 1.75 1.83 -2.50; Ga 29: 1.02 3.43 0.25; Ga 40: 0.23 -2.27 -3.10; O 132: -0.61 -1.06 3.67; Ga 35: 2.40 2.04 2.26; Ga 58: -3.37 1.44 1.46", "about_this_form": ["The film doesn't go back once this defect is undone, so its changes include a lasting rearrangement."], "O": "atom 83", "is": "the most changed O within 4 Å", "neighbours_(and_how_many_O_each_metal_has)": "Ga at 1.80 Å (4 O), Ga at 1.86 Å (5 O), In at 2.33 Å (6 O)", "from_the_defect_Å": 2.6, "in_the_perfect_film": "Ga at 1.83 Å (5 O), Ga at 1.86 Å (5 O), In at 2.17 Å (6 O)", "moved_from_there_Å": 0.17, "initial-state_shift_in_r²SCAN_eV": -0.33, "of_which_the_change_from_the_perfect_film_eV": 0.53, "absorption_in_the_perfect_film": {"cross-section_in_Mb_at_every_0.5_eV_from_528_eV": {"r²SCAN, whole hole": "0.00 0.00 0.00 0.00 0.00 0.01 0.03 0.07 0.17 0.31 0.48 0.72 0.90 0.90 0.74 0.60 0.61 0.67 0.70 0.69 0.69 0.81 0.99 0.99 0.87 0.82 0.78 0.67 0.56 0.44 0.40 0.41 0.40 0.35 0.31 0.31 0.30 0.29 0.30 0.32 0.33", "r²SCAN, half a hole": "0.00 0.00 0.00 0.00 0.01 0.02 0.05 0.11 0.18 0.24 0.36 0.57 0.78 0.89 0.80 0.67 0.64 0.68 0.73 0.73 0.72 0.84 0.99 1.06 1.08 1.09 1.05 0.95 0.75 0.61 0.61 0.61 0.53 0.43 0.41 0.40 0.37 0.36 0.37 0.38 0.37", "LAK, whole hole": "0.00 0.00 0.00 0.00 0.00 0.01 0.03 0.08 0.18 0.32 0.50 0.73 0.90 0.86 0.68 0.59 0.62 0.66 0.68 0.66 0.66 0.79 0.97 0.95 0.81 0.75 0.72 0.67 0.57 0.46 0.40 0.41 0.40 0.34 0.30 0.30 0.29 0.28 0.29 0.31 0.32"}, "peaks_in_eV_(and_Mb)": {"r²SCAN, whole hole": "534.2 (0.92), 539.2 (1.02)", "r²SCAN, half a hole": "534.5 (0.89), 540.4 (1.09)", "LAK, whole hole": "534.1 (0.91), 537.0 (0.68), 539.2 (0.99)"}, "edge_eV": {"r²SCAN, whole hole": 532.3, "r²SCAN, half a hole": 532.53, "LAK, whole hole": 532.25}, "mean_energy_eV": {"r²SCAN, whole hole": 538.99, "r²SCAN, half a hole": 539.48, "LAK, whole hole": 538.96}}, "absorption_with_the_defect": {"cross-section_in_Mb_at_every_0.5_eV_from_528_eV": {"r²SCAN, whole hole": "0.00 0.00 0.00 0.00 0.00 0.00 0.03 0.11 0.29 0.53 0.65 0.72 0.84 0.87 0.81 0.78 0.72 0.68 0.69 0.74 0.81 0.81 0.77 0.74 0.66 0.60 0.57 0.52 0.49 0.43 0.34 0.31 0.31 0.32 0.30 0.28 0.29 0.31 0.32 0.36 0.42", "r²SCAN, half a hole": "0.00 0.00 0.00 0.00 0.00 0.01 0.04 0.11 0.26 0.45 0.55 0.59 0.70 0.83 0.95 0.92 0.76 0.71 0.77 0.90 0.95 0.92 0.92 0.93 0.90 0.84 0.75 0.68 0.63 0.53 0.46 0.43 0.42 0.39 0.35 0.34 0.35 0.34 0.37 0.43 0.47", "LAK, whole hole": "0.00 0.00 0.00 0.00 0.00 0.01 0.04 0.13 0.32 0.54 0.64 0.72 0.84 0.86 0.77 0.74 0.71 0.67 0.66 0.71 0.78 0.79 0.77 0.73 0.64 0.57 0.54 0.50 0.47 0.43 0.35 0.31 0.30 0.30 0.29 0.27 0.28 0.30 0.31 0.35 0.40"}, "peaks_in_eV_(and_Mb)": {"r²SCAN, whole hole": "534.3 (0.88), 538.2 (0.82)", "r²SCAN, half a hole": "535.2 (0.97), 537.9 (0.95)", "LAK, whole hole": "534.3 (0.87), 538.4 (0.80)"}, "edge_eV": {"r²SCAN, whole hole": 531.91, "r²SCAN, half a hole": 531.96, "LAK, whole hole": 531.84}, "mean_energy_eV": {"r²SCAN, whole hole": 538.61, "r²SCAN, half a hole": 539.03, "LAK, whole hole": 538.57}}, "change_from_the_perfect_film_eV": {"edge": {"r²SCAN, whole hole": -0.39, "r²SCAN, half a hole": -0.57, "LAK, whole hole": -0.41}, "mean energy": {"r²SCAN, whole hole": -0.38, "r²SCAN, half a hole": -0.44, "LAK, whole hole": -0.39}}, "run_times": ["r²SCAN ground state, with core levels and field gradients, in VASP, 2 runs (179 to 180 atoms): 582 to 742 s each on 16 vCPUs (AMD EPYC, Intel Xeon).", "r²SCAN single point with a core hole, and its absorption at that density, in VASP, 2 runs (179 to 180 atoms): 2,527 to 3,038 s each on 16 vCPUs (AMD EPYC, Intel Xeon).", "r²SCAN single point with half a core hole, and its absorption at that density, in VASP, 2 runs (179 to 180 atoms): 2,604 to 3,194 s each on 16 vCPUs (AMD EPYC, Intel Xeon).", "LAK single point with a core hole, and its absorption at that density, in VASP, 2 runs (179 to 180 atoms): 2,043 to 2,514 s each on 16 vCPUs (AMD EPYC, Intel Xeon).", "LAK ground state, with core levels and field gradients, in VASP, 2 runs (179 to 180 atoms): 701 to 842 s each on 16 vCPUs (AMD EPYC, Intel Xeon)."]}